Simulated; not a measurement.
{"formula": "SrTiSiO5", "space_group": "C2/c", "property": "point defect", "of": {"defect": "Li on Sr's site"}, "method": {"name": "DD-RSH-CAM supercell at one k-point, with the atoms held where r²SCAN left them after a search in PBEsol, and corrected for its size", "program": "VASP 6.6.1, with our DFT code for the band gap and the permittivities, and pydefect 0.10.1 for the correction", "known_error": "Four deep acceptors' levels were 0.4 to 1.2 eV deeper than measured."}, "notes": ["Charges from +3 to −1 were calculated, in a supercell of 80 atoms whose images lie 10.0 Å apart. There, at one mean-value k-point, away from Γ, VASP relaxed 17 defect structures with PBEsol, and then, with r²SCAN, the best at each charge that the defect held. A relaxation stops, often at its first step in the second functional, once it is predicted to gain under 4 meV more in the first or 8 meV in the second, and that gain is counted. One that runs out of steps may have up to 50 meV left. The size correction (after Kumagai and Oba) uses a static permittivity of 15 to over 200 by axis.", "VASP then ran DD-RSH-CAM on four of the defect's structures and on the perfect cell, with the atoms held. Those are the states that were stable in r²SCAN or might become so, and the hybrid hasn't tested any other charge. The valence-band top is the perfect cell's highest level, moved by r²SCAN's step from its k-point to the true top, and the gap of 6.1 eV is DD-RSH-CAM's by our DFT code. DD-RSH-CAM's share of exact exchange falls from 100% at short range to 24% at long range, which is the inverse of the crystal's electronic permittivity, and is half way between at 0.3 Å. Where a band edge is made of d levels whose shell isn't full, DD-RSH-CAM's gap can be far too wide: by 1 to 3 eV in the monoxides from MnO to NiO (Liu et al., 2020, J. Phys.: Condens. Matter 32, 015502). In our tests it is 0.7 eV too wide in TiO₂, whose shell is empty, and in LiCoO₂, whose cobalt has no moment, it is 6.5 eV where HSE06 gives 4.2.", "This Li has no valence electron left to give once the defect's charge is −1, so at +1 the further holes are on the host's atoms. Only the nearest neighbours are listed, so longer bonds may be left out.", "The remaining notes are on the crystal's structure and ground state.", "In a wide-gap oxide of Ti, V, Nb, Ta, Mo or W, the gap in r²SCAN is typically 0 to 15% below the measured edge of absorption, by our tests."], "caution": "Some of these results are doubtful; see the notes after them.", "values": {"host_band_gap_eV": 6.15, "stable_charges": null, "transition_levels": [{"charges": "+2/+1", "above_valence_band_eV": null, "below_conduction_band_eV": null}, {"charges": "+1/0", "above_valence_band_eV": null, "below_conduction_band_eV": null}, {"charges": "0/-1", "above_valence_band_eV": null, "below_conduction_band_eV": null}]}, "structure": {"cell": {"a": 6.701, "b": 8.917, "c": 7.115, "beta": 113.64}, "sites": [["Sr", "4e", 0, 0.3314, 0.25], ["Ti", "4a", 0, 0, 0], ["Si", "4e", 0, 0.6858, 0.25], ["O", "4e", 0, 0.0611, 0.25], ["O", "8f", 0.0929, 0.2091, 0.6133], ["O", "8f", 0.1892, 0.4262, 0.9047]], "relaxed_in": "r²SCAN", "starting_structure": "a calculated one from the Alexandria database"}, "ground_state": {"method": "r²SCAN", "program": "our DFT code", "energy_above_hull_meV_per_atom": 4, "magnetic_order": "none"}, "notes_on_the_results": {"notes": ["The study in r²SCAN has these doubts. The closed shell at a charge of +1 came out unstable beside a stable open one, from whose structure it wasn't started. So a lower form or spin of it may have been missed, and its energy and levels aren't settled. A hole traps itself beside it by 1.03 eV, and in the perfect crystal by 0.89 eV, so the defect hardly binds it, and the energy and levels at a charge of 0 aren't counted. The hybrid ran only on its structures, so a level beside a charge of +1 and 0 isn't settled here either.", "As the Fermi level rises through the gap, the defect's charge seems to go from +2 to +1, then 0, then −1. (+2/+1) isn't settled, and came out 1.44 eV above the valence-band top and 4.71 eV below the conduction-band bottom. (+1/0) isn't settled, and came out 1.55 eV above the valence-band top and 4.60 eV below the conduction-band bottom. (0/−1) isn't settled, and came out 2.29 eV above the valence-band top and 3.86 eV below the conduction-band bottom.", "Counting from the valence-band top, the study from r²SCAN's energies, in HSE06's gap of 4.5 eV, has (+2/0) at 0.75 eV; (0/−1) at 1.03 eV. That puts (+2/0) 3.77 eV and (0/−1) 3.49 eV below HSE06's conduction-band bottom. That study's energy at a charge of 0 isn't plain r²SCAN's, whose self-interaction tends to spread a carrier. The trapped hole's energy is taken from its orbital, as calculated in the same structure without that carrier. Not all of that study's levels are settled.", "At a charge of −1, it has 4 O at 2.03 to 2.43 Å, where Sr had 7 O at 2.41 to 2.64 Å (of which 3 O are now 2.96 to 3.15 Å away), and lies 0.7 Å off the site. At a charge of 0, with one unpaired electron and 78% of the atoms' spin on one O, it has 4 O at 2.04 to 2.33 Å, where Sr had 7 O at 2.41 to 2.64 Å (of which 3 O are now 3.00 to 3.21 Å away), and lies 0.7 Å off the site. At a charge of +1, it has 4 O at 2.02 to 2.33 Å, where Sr had 7 O at 2.41 to 2.64 Å (of which 3 O are now 2.97 to 3.08 Å away), and lies 0.6 Å off the site, and one O atom has moved 1.7 Å off its site, and two O have formed a bond of 1.49 Å. At a charge of +2, with one unpaired electron and 66% of the atoms' spin on one O, it has 4 O at 1.99 to 2.33 Å, where Sr had 7 O at 2.41 to 2.64 Å (of which 3 O are now 2.97 to 3.19 Å away), and lies 0.8 Å off the site, and one O atom has moved 1.8 Å off its site, and two O have formed a bond of 1.41 Å.", "At a charge of +2, DD-RSH-CAM leaves a force of 2.6 eV/Å, net of any in the perfect cell, on an atom, so that state might gain up to some tenths of an eV by relaxing. With self-interaction taken out, the study in r²SCAN traps a hole 1.03 eV from the valence-band top, at a charge of 0. Methods can differ by half an eV or more on such a carrier, even on one structure."]}, "run_times": {"this_property": ["Our DFT code, r²SCAN DFPT permittivity and Born charges with their ground state (16 atoms, 48 k-points, further k-points of its own for the field's response): 12 s on 16 vCPUs (AMD EPYC).", "Our DFT code, RPA@r²SCAN dielectric matrix at one q-point with its ground state (16 atoms, 3 k-points, 812 empty bands, 150 eV screening cutoff): 13 s on 16 vCPUs (AMD EPYC).", "Our DFT code, DD-RSH-CAM single point (16 atoms, 30 k-points): 26 s on 16 vCPUs (AMD EPYC).", "Our DFT code, DD-RSH-CAM's screened stand-in single point with band energies (16 atoms, 30 k-points, bands at 5 k-points): 56 s on 16 vCPUs (AMD EPYC).", "Our DFT code, r²SCAN single point (16 atoms, 48 k-points): 9 s on 4 vCPUs (AMD EPYC).", "Our DFT code, HSE06 single point with band energies (16 atoms, 30 k-points, bands at 5 k-points): 71 s on 16 vCPUs (AMD EPYC).", "Our DFT code, r²SCAN single point with band energies (16 atoms, 120 k-points, bands at 4 k-points): 14 s on 4 vCPUs (AMD EPYC).", "Our DFT code, r²SCAN DFPT Γ-point phonons, permittivity and Born charges with their ground state (16 atoms, 48 k-points, further k-points of its own for the field's response): 31 s on 16 vCPUs (AMD EPYC).", "Our DFT code, r²SCAN DFPT Γ-point phonons with their ground state (16 atoms, 192 k-points): 63 s on 16 vCPUs (AMD EPYC).", "pydefect, finite-size charge corrections, 34 runs: 2 to 4 s each on 4 vCPUs (Intel Xeon), summing to 1.7 min.", "Its runs, timed or not, include those on the perfect crystal, and the semilocal search for the defect's structures."]}}